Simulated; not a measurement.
{"series": "CH3CCH2* → CH3CCH* + H*, on the clean faces of conductors", "what_changes": "the face", "about": "These values are gathered from the members' own records, and the series may have further members that aren't given here. A pair of members is compared in the methods that have both. The methods disagree on it if two put it in opposite orders, each by more than any stated margin, and it's otherwise too close to tell if one is within that margin. Signs are counted likewise. A percentage is null where the mean size is within the margin. Agreement between methods doesn't show that they're right.", "quantities": [{"quantity": "the reaction's energy, in eV", "methods_and_checks": ["Plane-wave PAW DFT. rev-vdW-DF2 made the structures and vibrations, from starts that learned potentials proposed, and r²SCAN+rVV10, optB88-vdW and RPBE are single points on those structures. optB88-vdW is close kin to rev-vdW-DF2, so their agreement shows little, and RPBE has no dispersion, so it binds large fragments too weakly. A star marks what is adsorbed. Each fragment is alone in its cell on a clean face, where a film that grows is crowded and rough. Energies are electronic, with no zero-point energy unless they say so. Against 9 binding energies of H, O and small molecules on Ru, Rh and Ir, derived from measurements, the mean absolute error was 0.33 eV (29% of the mean size) in rev-vdW-DF2, 0.49 (43%) in r²SCAN+rVV10, 0.33 (29%) in optB88-vdW and 0.29 (25%) in RPBE. In rev-vdW-DF2, all of them were too strong. RPBE's error is mostly that of NH₃ and two alkanes, which it binds too weakly or not at all. In rev-vdW-DF2, 7 differences between them of over 0.2 eV (0.61 on average) were 25% off, and 100% had the right sign. So rev-vdW-DF2 missed our pass mark (0.2 eV and 25%, with differences under 50% off and 85% right in sign). Trends between faces are barely tested. No measured case had a halogen, a precursor or a large ligand, or was on Mo or a compound."], "members": [{"member": "Al₃Ti(110)", "rev-vdW-DF2": -0.24, "r²SCAN+rVV10": -0.21, "optB88-vdW": -0.17, "RPBE": 0.23}, {"member": "C49-TiSi₂(021)", "rev-vdW-DF2": -0.04, "r²SCAN+rVV10": -0.15, "optB88-vdW": -0.01, "RPBE": -0.02}, {"member": "C54-TiSi₂(111)", "rev-vdW-DF2": -0.06, "r²SCAN+rVV10": -0.03, "optB88-vdW": -0.09, "RPBE": -0.04}, {"member": "C54-TiSi₂(131)", "rev-vdW-DF2": -0.07, "r²SCAN+rVV10": -0.08, "optB88-vdW": -0.12, "RPBE": -0.28}, {"member": "CoSi(100)", "rev-vdW-DF2": 0.71, "r²SCAN+rVV10": 0.73, "optB88-vdW": 0.72, "RPBE": 0.71}, {"member": "Mo(110)", "rev-vdW-DF2": -1.18, "r²SCAN+rVV10": -1.29, "optB88-vdW": -1.18, "RPBE": -1.21}, {"member": "NiAl(100)", "rev-vdW-DF2": -0.35, "r²SCAN+rVV10": -0.25, "optB88-vdW": -0.43, "RPBE": -0.31}, {"member": "NiSi(010)", "rev-vdW-DF2": -0.19, "r²SCAN+rVV10": -0.27, "optB88-vdW": -0.19, "RPBE": -0.18}, {"member": "NiSi(111)", "rev-vdW-DF2": 0.16, "r²SCAN+rVV10": 0.06, "optB88-vdW": 0.17, "RPBE": 0.1}, {"member": "Ni₂Al₃(10-11)", "rev-vdW-DF2": -0.38, "r²SCAN+rVV10": -0.32, "optB88-vdW": -0.46, "RPBE": -0.36}, {"member": "Ti₅Si₃(0001)", "note": "CH3CCH2* has no spin in r²SCAN+rVV10, which would make the slab a stronger magnet. Its energy includes rev-vdW-DF2's change with spin less the clean slab's, of -0.01 eV. CH3CCH2* had the program's warning on its electronic state: unconfirmed state. CH3CCH* has no spin in r²SCAN+rVV10, which would make the slab a stronger magnet. Its energy includes rev-vdW-DF2's change with spin less the clean slab's, of -0.01 eV. CH3CCH* had the program's warning on its electronic state: unconfirmed state. H* has no spin in r²SCAN+rVV10, which would make the slab a stronger magnet. Its energy includes rev-vdW-DF2's change with spin less the clean slab's, of -0.03 eV. H* had the program's warning on its electronic state: changed order, unconfirmed state.", "rev-vdW-DF2": -1.91, "r²SCAN+rVV10": -2.04, "optB88-vdW": -1.92, "RPBE": -1.85}, {"member": "W(110)", "rev-vdW-DF2": -1.36, "r²SCAN+rVV10": -1.57, "optB88-vdW": -1.34, "RPBE": -1.44}, {"member": "γ-TiAl(110)", "rev-vdW-DF2": -0.74, "r²SCAN+rVV10": -0.82, "optB88-vdW": -0.75, "RPBE": -0.68}, {"member": "θ-CuAl₂(001)", "rev-vdW-DF2": 0.56, "r²SCAN+rVV10": 0.55, "optB88-vdW": 0.52, "RPBE": 0.51}], "agreement": {"margin": 0.05, "all methods but RPBE": {"on_each_member's_sign": {"agree": 12, "disagree": 0, "too_close_to_tell": 2}, "on_each_pair's_order": {"agree": 82, "disagree": 2, "too_close_to_tell": 7}}, "all methods": {"on_each_member's_sign": {"agree": 11, "disagree": 1, "too_close_to_tell": 2}, "on_each_pair's_order": {"agree": 77, "disagree": 7, "too_close_to_tell": 7}}, "r²SCAN+rVV10 against rev-vdW-DF2": {"on_each_member's_sign": {"agree": 12, "disagree": 0, "too_close_to_tell": 2}, "on_each_pair's_order": {"agree": 83, "disagree": 0, "too_close_to_tell": 8}, "mean_difference": -0.0429, "mean_absolute_difference_as_percent_of_the_mean_size": 13.6, "mean_absolute_difference_in_changes_between_members_as_percent_of_their_mean_size": 12.4}, "optB88-vdW against rev-vdW-DF2": {"on_each_member's_sign": {"agree": 13, "disagree": 0, "too_close_to_tell": 1}, "on_each_pair's_order": {"agree": 85, "disagree": 0, "too_close_to_tell": 6}, "mean_difference": -0.0114, "mean_absolute_difference_as_percent_of_the_mean_size": 5.5, "mean_absolute_difference_in_changes_between_members_as_percent_of_their_mean_size": 5.9}, "RPBE against rev-vdW-DF2": {"on_each_member's_sign": {"agree": 11, "disagree": 1, "too_close_to_tell": 2}, "on_each_pair's_order": {"agree": 80, "disagree": 5, "too_close_to_tell": 6}, "mean_difference": 0.0193, "mean_absolute_difference_as_percent_of_the_mean_size": 14.2, "mean_absolute_difference_in_changes_between_members_as_percent_of_their_mean_size": 16.6}}}, {"quantity": "the barrier, as the rise from the reactants to the highest of them, the top and the products, in eV", "methods_and_checks": ["Plane-wave PAW DFT. rev-vdW-DF2 made the structures and vibrations, from starts that learned potentials proposed, and r²SCAN+rVV10, optB88-vdW and RPBE are single points on those structures. optB88-vdW is close kin to rev-vdW-DF2, so their agreement shows little, and RPBE has no dispersion, so it binds large fragments too weakly. A star marks what is adsorbed. Each fragment is alone in its cell on a clean face, where a film that grows is crowded and rough. Energies are electronic, with no zero-point energy unless they say so. Against 15 barriers of small molecules on Ru, Rh, Ir and NiAl, derived from measurements (three are those of functionals that match molecular beams, one of them RPBE), the mean absolute error was 0.41 eV (46% of the mean size) in rev-vdW-DF2, 0.50 (55%) in r²SCAN+rVV10, 0.35 (39%) in optB88-vdW and 0.16 (18%) in RPBE. On average rev-vdW-DF2 put the 7 from the gas 0.56 eV (77%) too low, the 5 splittings on the surface 0.29 eV (31%) too low and the 3 recombinations 0.28 eV (22%) too high. In rev-vdW-DF2, 29 differences between them of over 0.2 eV (0.87 on average) were 58% off, and 86% had the right sign. So rev-vdW-DF2 missed our pass mark (0.2 eV and 25%, with differences under 50% off and 85% right in sign). RPBE met it. Trends between faces are barely tested. No measured case had a halogen, a precursor or a large ligand, or was on Mo or a silicide."], "members": [{"member": "Al₃Ti(110)", "rev-vdW-DF2": 0.46, "r²SCAN+rVV10": 0.52, "optB88-vdW": 0.51, "RPBE": 0.67}, {"member": "C49-TiSi₂(021)", "rev-vdW-DF2": 0.53, "r²SCAN+rVV10": 0.56, "optB88-vdW": 0.62, "RPBE": 0.68}, {"member": "C54-TiSi₂(111)", "rev-vdW-DF2": 0.63, "r²SCAN+rVV10": 0.69, "optB88-vdW": 0.65, "RPBE": 0.66}, {"member": "C54-TiSi₂(131)", "rev-vdW-DF2": 0.42, "r²SCAN+rVV10": 0.45, "optB88-vdW": 0.42, "RPBE": 0.24}, {"member": "CoSi(100)", "rev-vdW-DF2": 1.1, "r²SCAN+rVV10": 1.13, "optB88-vdW": 1.23, "RPBE": 1.24}, {"member": "Mo(110)", "note": "On the lowest proposed path DFT found no saddle, and its start relaxed straight to the products.", "rev-vdW-DF2": 0.0, "r²SCAN+rVV10": 0.0, "optB88-vdW": 0.0, "RPBE": 0.0}, {"member": "NiAl(100)", "rev-vdW-DF2": 0.51, "r²SCAN+rVV10": 0.56, "optB88-vdW": 0.48, "RPBE": 0.57}, {"member": "NiSi(010)", "rev-vdW-DF2": 0.64, "r²SCAN+rVV10": 0.7, "optB88-vdW": 0.71, "RPBE": 0.65}, {"member": "NiSi(111)", "rev-vdW-DF2": 1.35, "r²SCAN+rVV10": 1.42, "optB88-vdW": 1.43, "RPBE": 1.42}, {"member": "Ni₂Al₃(10-11)", "rev-vdW-DF2": 0.55, "r²SCAN+rVV10": 0.6, "optB88-vdW": 0.53, "RPBE": 0.57}, {"member": "Ti₅Si₃(0001)", "note": "On the lowest proposed path DFT found no saddle, and its start relaxed straight to the products. CH3CCH2* has no spin in r²SCAN+rVV10, which would make the slab a stronger magnet. Its energy includes rev-vdW-DF2's change with spin less the clean slab's, of -0.01 eV. CH3CCH2* had the program's warning on its electronic state: unconfirmed state. CH3CCH* has no spin in r²SCAN+rVV10, which would make the slab a stronger magnet. Its energy includes rev-vdW-DF2's change with spin less the clean slab's, of -0.01 eV. CH3CCH* had the program's warning on its electronic state: unconfirmed state. H* has no spin in r²SCAN+rVV10, which would make the slab a stronger magnet. Its energy includes rev-vdW-DF2's change with spin less the clean slab's, of -0.03 eV. H* had the program's warning on its electronic state: changed order, unconfirmed state. The top has no spin in r²SCAN+rVV10, which would make the slab a stronger magnet. Its energy includes rev-vdW-DF2's change with spin less the clean slab's, of -0.03 eV. The top had the program's warning on its electronic state: unconfirmed state.", "rev-vdW-DF2": 0.09, "r²SCAN+rVV10": 0.1, "optB88-vdW": 0.09, "RPBE": 0.0}, {"member": "W(110)", "note": "The saddle's mode hardly changes the reacting C–H distance, so it's mainly another motion, such as a turn, a slide or an approach to the slab.", "rev-vdW-DF2": 0.06, "r²SCAN+rVV10": 0.02, "optB88-vdW": 0.07, "RPBE": 0.02}, {"member": "γ-TiAl(110)", "rev-vdW-DF2": 0.29, "r²SCAN+rVV10": 0.31, "optB88-vdW": 0.31, "RPBE": 0.34}, {"member": "θ-CuAl₂(001)", "rev-vdW-DF2": 1.13, "r²SCAN+rVV10": 1.22, "optB88-vdW": 1.08, "RPBE": 1.15}], "agreement": {"margin": 0.05, "all methods but RPBE": {"on_each_member's_sign": {"agree": 12, "disagree": 0, "too_close_to_tell": 2}, "on_each_pair's_order": {"agree": 79, "disagree": 1, "too_close_to_tell": 11}}, "all methods": {"on_each_member's_sign": {"agree": 11, "disagree": 0, "too_close_to_tell": 3}, "on_each_pair's_order": {"agree": 74, "disagree": 3, "too_close_to_tell": 14}}, "r²SCAN+rVV10 against rev-vdW-DF2": {"on_each_member's_sign": {"agree": 12, "disagree": 0, "too_close_to_tell": 2}, "on_each_pair's_order": {"agree": 81, "disagree": 0, "too_close_to_tell": 10}, "mean_difference": 0.0371, "mean_absolute_difference_as_percent_of_the_mean_size": 7.7, "mean_absolute_difference_in_changes_between_members_as_percent_of_their_mean_size": 8.1}, "optB88-vdW against rev-vdW-DF2": {"on_each_member's_sign": {"agree": 13, "disagree": 0, "too_close_to_tell": 1}, "on_each_pair's_order": {"agree": 81, "disagree": 0, "too_close_to_tell": 10}, "mean_difference": 0.0264, "mean_absolute_difference_as_percent_of_the_mean_size": 7.3, "mean_absolute_difference_in_changes_between_members_as_percent_of_their_mean_size": 12.7}, "RPBE against rev-vdW-DF2": {"on_each_member's_sign": {"agree": 11, "disagree": 0, "too_close_to_tell": 3}, "on_each_pair's_order": {"agree": 74, "disagree": 2, "too_close_to_tell": 15}, "mean_difference": 0.0321, "mean_absolute_difference_as_percent_of_the_mean_size": 13.8, "mean_absolute_difference_in_changes_between_members_as_percent_of_their_mean_size": 24.1}}}]}